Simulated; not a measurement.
{"formula": "BiCdSe2Br", "space_group": "Pnma", "property": "electric field gradients and quadrupole couplings", "method": {"name": "r²SCAN+rVV10", "program": "dft", "known_error": "In our tests on 74 crystals, 83 quadrupole couplings of various elements lay typically 10% from the measured ones, and within 25% four times in five, though small ones can be far off."}, "notes": ["The gradients are for atoms at rest. Vzz is the tensor's principal value of largest size. A coupling is the size of eQVzz/h, for the isotope's tabulated quadrupole moment Q (Stone, IAEA, INDC(NDS)-0833, 2021, and for Bi arXiv:2503.19488). A site's number counts its element's sites in the structure's order. The gradients are calculated with harder PAW data than usual, which can change the gradients at elements other than Bi by about a tenth.", "Spin–orbit coupling is left out, which can move the gradients at and beside Bi. In our tests it moved some heavy elements' by next to nothing, and Bi's in Bi₂Se₃ by over half.", "The remaining notes are on the crystal's structure and ground state.", "Without spin–orbit coupling, the gap in r²SCAN+rVV10 of a compound of Pb, Bi or Po can be far wider than the real one, as it is in PbTe and Bi₂Te₃.", "With spin–orbit coupling a gap in r²SCAN+rVV10 is usually too narrow, so it needn't be nearer the real one than the gap without."], "caution": "The crystal's structure or ground state is in some doubt; see the notes after the results.", "values": {"sites": {"Bi": {"Vzz_1e21_V_per_m2": -26.6, "asymmetry": 0.04, "Vzz_axis": "at 18° to its shortest bond (to Se)", "isotope": "209Bi", "quadrupole_coupling_size_MHz": 272, "highest_NQR_line_MHz": 45.3}, "Cd": {"Vzz_1e21_V_per_m2": -6.43, "asymmetry": 0.21}, "Se1": {"Vzz_1e21_V_per_m2": -8.74, "asymmetry": 0.21}, "Se2": {"Vzz_1e21_V_per_m2": 15.5, "asymmetry": 0.13}, "Br": {"Vzz_1e21_V_per_m2": -16.3, "asymmetry": 0.28, "isotope": "79Br", "quadrupole_coupling_size_MHz": 122, "highest_NQR_line_MHz": 61.6}}}, "structure": {"cell": {"a": 10.003, "b": 4.123, "c": 13.123}, "sites": [["Bi", "4c", 0.1926, 0.25, 0.0279], ["Cd", "4c", 0.4945, 0.25, 0.7634], ["Se", "4c", 0.2511, 0.25, 0.6703], ["Se", "4c", 0.4446, 0.25, 0.3862], ["Br", "4c", 0.0743, 0.25, 0.3961]], "relaxed_in": "r²SCAN+rVV10", "starting_structure": "a measured one from the Crystallography Open Database"}, "ground_state": {"method": "r²SCAN+rVV10", "program": "dft", "energy_above_hull_meV_per_atom": 0, "magnetic_order": "none"}, "notes_on_the_results": {"notes": ["Among the atoms of Bi, Vzz lies along 2 different directions.", "By Löwdin's projections, Bi's p orbital along the axis of Vzz holds 0.81 electrons, and the two across it 0.74 each on average. These counts move charge from anions to cations, so they compare only between sites with like neighbours, and to about 0.03 electron. In our tests an imbalance of under 0.2 electron followed the gradient poorly.", "The remaining notes are on the crystal's structure and ground state.", "The ground state's band edges weren't searched for again with spin–orbit coupling, so its gap with that may be too wide."]}, "run_times": {"this_property": ["r²SCAN+rVV10 single point with electric field gradients (20 atoms, 72 k-points, 800 eV cutoff): 63 s on 16 vCPUs (AMD EPYC).", "r²SCAN+rVV10 single point (20 atoms, 72 k-points): 29 s on 16 vCPUs (AMD EPYC).", "Together these used 25 vCPU-minutes."]}}